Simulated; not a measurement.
{"formula": "Nb3Ge", "space_group": "Pm-3n", "property": "plasma frequency and Fermi velocity", "method": {"name": "r²SCAN", "program": "The DFT code and BoltzTraP2 26.3.1", "known_error": "In our tests on 28 metals, its plasma frequencies missed the measured ones by 13% in the median and were mostly too high, most of all in the magnets Fe and FeSn, at 1.7 and 2.6 times the measured."}, "notes": ["BoltzTraP2 interpolated the bands from 385 irreducible k-points. The sums over the Fermi surface are at 300 K, without spin–orbit coupling. The plasma frequency is Drude's, unscreened. All electrons are taken to have one mean free path λ, which isn't calculated. Correlations that make electrons heavier are left out.", "These are the figures of the magnetic order that is given, and can change much with that order.", "The remaining notes are on the crystal's structure and ground state.", "A real form can lie above another if it is made at high pressure or temperature. DFT can also misrank two forms, as r²SCAN puts rutile above anatase, and hcp Co above bcc."], "caution": "The crystal's structure or ground state is in some doubt; see the notes after the results.", "values": {"plasma_frequency_eV": 3.78, "rms_fermi_velocity_1e5_m_per_s": 2.58, "resistivity_times_mean_free_path_1e-16_ohm_m2": 10.0, "spin_polarisation_of_current_percent": -30}, "structure": {"cell": {"a": 5.147}, "sites": [["Nb", "6c", 0.25, 0, 0.5], ["Ge", "2a", 0, 0, 0]], "relaxed_in": "r²SCAN", "starting_structure": "a calculated one from the Materials Project"}, "measured": ["The measured plasma energy is 4 eV, by far-infrared transmission, on a film (Perkowitz et al., Physical Review B, 1985)."], "ground_state": {"method": "r²SCAN", "program": "dft", "energy_above_hull_meV_per_atom": 50, "magnetic_order": "ferromagnetic", "kind_of_order_is_decided_in_this_method": false}, "notes_on_the_results": {"notes": ["The mean plasma frequency is 2.23 eV for the majority spin and 3.05 eV for the minority spin, which add in squares. In these sums the two spins have 0.63 and 0.77 states per eV and atom, with root-mean-square velocities of 2.27 and 2.80 × 10⁵ m/s. With one relaxation time, the current's spin polarisation is 30%, in favour of the minority spin.", "The remaining notes are on the crystal's structure and ground state.", "Another structure of this formula, one from the Materials Project in space group P4_2/n, lies 42 meV per atom below the crystal.", "The magnetic order is undecided, since the lowest states are too close to rank with confidence. DFT often gives a metal weak moments that the real one lacks, so this one's may not be real."]}, "run_times": {"this_property": ["r²SCAN single point with band energies (8 atoms, 686 k-points, bands at 35 k-points, spin-polarised): 36 s on 4 vCPUs (AMD EPYC).", "r²SCAN single point with band energies, 6 runs (8 atoms, 686 k-points, spin-polarised): from 9 s (bands at 70 k-points) to 34 s (bands at 320 k-points) on 16 vCPUs (AMD EPYC), summing to 2.3 min.", "BoltzTraP2, band interpolation and Boltzmann transport, 4 runs (8 atoms): from 8 s (18 bands, 35 irreducible k-points) to 13 s (20 bands, 385 irreducible k-points) on 4 vCPUs (AMD EPYC), summing to 39 s.", "Together these used 41 vCPU-minutes."]}}